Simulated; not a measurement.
{"formula": "Y2(CN2)3", "space_group": "C2/m", "property": "point defect", "of": {"defect": "Zr on Y's site"}, "method": {"name": "HSE06 supercell at one k-point, with the atoms held where r²SCAN left them after a search in PBEsol, and corrected for its size", "program": "VASP 6.6.1, with our DFT code for the band gap and the permittivities, and pydefect 0.10.1 for the correction", "known_error": "Twenty donors' levels were 0.13 eV from measured ones on average, but the eight deeper than 0.1 eV were 0.3 off and the worst 1.2."}, "notes": ["Charges from +1 to −1 were calculated, in a supercell of 66 atoms whose images lie 10.1 Å apart. There, at one mean-value k-point, away from Γ, VASP relaxed nine defect structures with PBEsol, and then, with r²SCAN, the best at each charge that the defect held. A relaxation stops, often at its first step in the second functional, once it is predicted to gain under 4 meV more in the first or 8 meV in the second, and that gain is counted. One that runs out of steps may have up to 50 meV left. The size correction (after Kumagai and Oba) uses a static permittivity of 7.9 to 15.9 by axis.", "Only the nearest neighbours are listed, so longer bonds may be left out.", "The remaining notes are on the crystal's structure and ground state.", "The gap in r²SCAN is typically 20 to 30% too narrow, by our tests."], "caution": "Some of these results are doubtful; see the notes after them.", "values": {"host_band_gap_eV": 3.57, "stable_charges": [1, 0], "further_charges_may_be_stable": true, "transition_levels": [{"charges": "+1/0", "above_valence_band_eV": 2.9, "below_conduction_band_eV": 0.66}]}, "structure": {"cell": {"a": 14.299, "b": 3.779, "c": 5.22, "beta": 95.95}, "sites": [["Y", "4i", 0.1342, 0, 0.5704], ["C", "2a", 0, 0, 0], ["C", "4i", 0.3284, 0, 0.9057], ["N", "4i", 0.0118, 0, 0.2354], ["N", "4i", 0.31, 0, 0.6682], ["N", "4i", 0.3434, 0, 0.1377]], "relaxed_in": "r²SCAN", "starting_structure": "a calculated one from the Materials Cloud three-dimensional crystals database, as copied in the data set Massive Atomic Diversity"}, "ground_state": {"method": "r²SCAN", "program": "our DFT code", "energy_above_hull_meV_per_atom": 0, "magnetic_order": "none"}, "notes_on_the_results": {"notes": ["VASP then ran HSE06 on three of the defect's structures and on the perfect cell, with the atoms held. Those are the states that were stable in r²SCAN or might become so, and the hybrid hasn't tested any other charge. The valence-band top is the perfect cell's highest level, moved by r²SCAN's step from its k-point to the true top, and the gap of 3.6 eV is HSE06's by our DFT code.", "As the Fermi level rises through the gap, the defect's charge goes from +1 to 0. (+1/0) lies 2.90 eV above the valence-band top and 0.66 eV below the conduction-band bottom. No negative state was found to be stable in the gap (but no starting structure put a second electron into the first one's distortion).", "Counting from the valence-band top, the study from r²SCAN's energies, in the same gap, has (+1/0) at 2.59 eV. That study's energy at a charge of 0 isn't plain r²SCAN's, whose self-interaction tends to spread a carrier. The trapped electron's energy is taken from its orbital, as calculated in the same structure without that carrier.", "At a charge of +1, it has 7 N at 2.19 to 2.40 Å, where Y had 7 N at 2.34 to 2.51 Å. At a charge of 0, with one unpaired electron and 54% of the atoms' spin on one Zr, it has 7 N at 2.23 to 2.44 Å, where Y had 7 N at 2.34 to 2.51 Å.", "With self-interaction taken out, the study in r²SCAN traps an electron 0.98 eV from the conduction-band bottom, at a charge of 0. Methods can differ by half an eV or more on such a carrier, even on one structure.", "Where Zr has a partly filled d or f shell, its levels are less sure, since its structures and spins are r²SCAN's, and a hybrid too can misplace such a shell. At a charge of −1 the extra electrons spread widely from each of the search's usual starting structures that settled in PBEsol, whose conduction band lies too low. So four distorted starting structures were relaxed again at a k-point where that band lies 0.66 eV higher. None gave a settled structure with those electrons localised in the gap. A DX centre isn't ruled out.", "HSE06 often makes so wide a gap too narrow, by a few tenths of an eV or, in the widest, by over 2 eV, so levels may lie further from one edge or both than is given, and one just inside the true gap may be missed."]}, "run_times": {"this_property": ["Our DFT code, r²SCAN single point (11 atoms, 72 k-points): 6 s on 4 vCPUs (Intel Xeon).", "Our DFT code, HSE06 single point with band energies (11 atoms, 72 k-points, bands at 3 k-points): 37 s on 16 vCPUs (AMD EPYC).", "Our DFT code, r²SCAN single point with band energies (11 atoms, 162 k-points, bands at 4 k-points): 8 s on 4 vCPUs (AMD EPYC).", "Our DFT code, r²SCAN DFPT Γ-point phonons, permittivity and Born charges with their ground state (11 atoms, 135 k-points, further k-points of its own for the field's response): 19 s on 16 vCPUs (AMD EPYC).", "pydefect, finite-size charge corrections, 16 runs: 2 to 4 s each on 4 vCPUs, summing to 38 s.", "Its runs, timed or not, include those on the perfect crystal, and the semilocal search for the defect's structures."]}}